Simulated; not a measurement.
{"step": "AlH3F* → AlH3* + F*", "face": "RhAl(110)", "about": "Part of a network of reactions for the thermal atomic layer deposition of RhAl on itself. The slab was cut from the crystal at rev-vdW-DF2's lattice (a = 2.990 Å), and is 6.4 Å thick, with its lowest 50% of atoms held and Al and Rh outermost. In rev-vdW-DF2 it had the lowest surface energy of 8 endings of 5 low-index faces that aren't polar, each in its smallest cell, at chemical potentials midway between those of the film's equilibria with its two neighbouring solids. In rev-vdW-DF2's tests of this slab with Cl, CO and an adatom, a finer k-mesh than the energies' moved an energy of adsorption by up to 0.04 eV (2.3%), a wider cell (where the site was the same) by 0.009 eV (0.5%), and more held layers by 0.06 eV (3.7%), where the percentages are of those energies' mean size.", "method": "Plane-wave PAW DFT in our DFT code. rev-vdW-DF2 made the structures and vibrations, from starts that learned potentials proposed, and r²SCAN+rVV10, optB88-vdW and RPBE are single points on those structures. optB88-vdW is close kin to rev-vdW-DF2, so their agreement shows little, and RPBE has no dispersion, so it binds large fragments too weakly. A star marks what is adsorbed. Each fragment is alone in its cell on a clean face, where a film that grows is crowded and rough. Energies are electronic, with no zero-point energy unless they say so. The slab is Al32Rh32, with its lowest 32 atoms held, in a cell of 1.01 nm² by 22.5 Å, with a dipole correction. Its k-mesh is 2×2 shifted for structures and 3×3 for energies, which are extrapolated from a Gaussian smearing of 0.2 eV. Each energy had a search for lower electronic states. rev-vdW-DF2's also tested for a magnet, and the other methods have spin only where it found one. Wavenumbers are with the slab held still, so by the reduced mass the stretch of a bond to one of its atoms is too low, by up to about half where that atom is much the lighter. Reactants and products are each at their lowest found, and apart, from runs that aren't among those timed here. Atoms count as bonded within 1.22 times the sum of their covalent radii plus 0.1 Å, and hollows of different stacking aren't told apart.", "search": "The learned potential PET-MAD began 18 scans and 40 guesses with the bonds half made, and refined the lowest, which it also tried at 24 other places. Another learned potential climbed from 32 copies of the lowest tops. DFT tried 2 of the lowest paths, and a lower one may exist. Moves between sites and conformers are taken to be faster than the step. One calculator jumped between all these structures, which is the likely cause of any warning on its trajectory's energy.", "known_errors": ["Against 15 barriers of small molecules on Ru, Rh, Ir and NiAl, derived from measurements (three are those of functionals that match molecular beams, one of them RPBE), the mean absolute error was 0.41 eV (46% of the mean size) in rev-vdW-DF2, 0.50 (55%) in r²SCAN+rVV10, 0.35 (39%) in optB88-vdW and 0.16 (18%) in RPBE. On average rev-vdW-DF2 put the 7 from the gas 0.56 eV (77%) too low, the 5 splittings on the surface 0.29 eV (31%) too low and the 3 recombinations 0.28 eV (22%) too high. In rev-vdW-DF2, 29 differences between them of over 0.2 eV (0.87 on average) were 58% off, and 86% had the right sign. So rev-vdW-DF2 missed our pass mark (0.2 eV and 25%, with differences under 50% off and 85% right in sign). RPBE met it. Trends between faces are barely tested. No measured case had a halogen, a precursor or a large ligand, or was on Mo or a silicide.", "In all 26 whole reactions that were checked against tabulated enthalpies (of metal halides, carbonyls and RuO₄), all four methods put the way from the gaseous precursor to the film too far uphill, by a mean 1.6 to 1.9 eV a molecule (47% to 57% of the mean size). Their spread doesn't show this error, and how it's shared among the steps is unknown.", "A random 162 steps were searched again on PET-MAD alone, about three times as hard and from another seed. In rev-vdW-DF2 its top was over 0.1 eV lower (about 14% of a typical barrier) in 24, and that much higher in 11. Only 10 of the lower ones were converged saddles that lead to the products, and those were at most 0.5 eV lower.", "As a test of the program alone, VASP made r²SCAN+rVV10 single points on the same structures for 1099 steps of smaller fragments without spin. Its barriers differed from our DFT code's by a mean 0.004 eV (0.6% of their mean size), and by at most 0.03."], "outcome": "The top is a saddle that was converged on DFT's forces, with a negative curvature along its mode. DFT relaxations from its two sides gave the structures before and after it. Those could stop at 0.05 eV/Å, so either may be a shelf and no true minimum.", "top_above_the_reactants_eV": {"rev-vdW-DF2": 1.2, "r²SCAN+rVV10": 1.25, "optB88-vdW": 1.22, "RPBE": 1.26, "range": "0.06 eV, 5% of their mean size (0.05 eV without RPBE)"}, "reaction_energy_eV": {"rev-vdW-DF2": 1.0, "r²SCAN+rVV10": 1.06, "optB88-vdW": 1.01, "RPBE": 0.9, "range": "0.16 eV, 16% of their mean size (0.06 eV without RPBE)", "signs": "agree"}, "rates": {"about": "By transition-state theory, at kT/h over the highest in free energy of the top and the two sides, with no tunnelling, diffusion or count of equivalent paths. Where two fragments meet, a constant is per site, and is to be multiplied by both coverages. The adsorbate's atoms vibrate harmonically on a rigid slab, with imaginary modes and those under 50 cm⁻¹ raised to that, which understates the entropy of what is loosely bound.", "°C": [200, 300, 400], "forward": {"rev-vdW-DF2_zero_point_change_to_the_top_eV": -0.05, "rev-vdW-DF2_prefactor_over_the_top_at_300_°C_per_s": "1.2e+13", "log10_rate_constant_per_s": {"rev-vdW-DF2": [0.8, 3.0, 4.6], "r²SCAN+rVV10": [0.3, 2.5, 4.2], "optB88-vdW": [0.5, 2.8, 4.4], "RPBE": [0.2, 2.5, 4.1], "range": [0.6, 0.5, 0.5], "range_without_RPBE": [0.5, 0.5, 0.4]}}, "backward": {"rev-vdW-DF2_zero_point_change_to_the_top_eV": 0.0, "rev-vdW-DF2_prefactor_over_the_top_at_300_°C_per_s": "5.0e+11", "log10_rate_constant_per_s": {"rev-vdW-DF2": [9.6, 10.0, 10.2], "r²SCAN+rVV10": [9.7, 10.0, 10.3], "optB88-vdW": [9.4, 9.8, 10.1], "RPBE": [7.9, 8.6, 9.0], "range": [1.8, 1.4, 1.3], "range_without_RPBE": [0.3, 0.2, 0.2]}}}, "in_rev-vdW-DF2": {"apart": {"AlH3F*": "Al to 2 Al and 2 Rh; F to 1 Al; H to 1 Rh (×2)", "AlH3*": "Al to 2 Al and 2 Rh; H to 1 Rh (×2)", "F*": "F to 1 Al"}, "along_the_path": {"before": {"eV_against_the_top_on_the_structures_mesh": -1.2, "parting_Al1–F2_Å": 1.82, "bonded": "Al to 2 Al and 2 Rh; F to 1 Al; H to 1 Rh (×2)"}, "top": {"eV_against_the_top_on_the_structures_mesh": 0.0, "parting_Al1–F2_Å": 3.12, "bonded": "Al to 2 Al and 2 Rh; F to 2 Al; H to 1 Rh (×2)"}, "after": {"eV_against_the_top_on_the_structures_mesh": -0.24, "parting_Al1–F2_Å": 3.79, "bonded": "Al to 2 Al and 2 Rh; F to 1 Al; H to 1 Rh (×2)"}}, "at_the_top": {"bonds_to_the_slab_Å": {"Al1–Rh(s)": [2.44, 2.45], "Al1–Al(s)": [2.9, 3.01], "F2–Al(s)": [1.97, 2.06], "H3–Rh(s)": [1.64], "H5–Rh(s)": [1.65]}, "own_bonds_Å": {"Al1–H4": 1.58, "Al1–H5": 1.99}, "bader_charge_e": -0.21, "bader_charges_e": {"Al1": 1.97, "F2": -0.92, "H3": -0.27, "H4": -0.69, "H5": -0.29}, "work_function_eV": {"clean": 5.05, "with_it": 4.92}, "d_band_centre_of_the_bonded_atoms_when_clean_eV": -1.61, "largest_move_of_a_slab_atom_Å": 0.2, "wavenumbers_cm-1": "3i 105 190 193 238 301 311 377 417 480 579 639 1730 1765 1917", "structure_Å": "Al1 0.00 0.00 1.90; F2 1.38 -2.75 1.35; H3 1.24 1.58 1.59; H4 -0.05 0.02 3.47; H5 -1.04 -1.65 1.52; Al(s) -1.70 1.27 -0.09; Al(s) 1.90 -1.32 -0.03; Rh(s) -0.86 -1.19 -0.06; Rh(s) 1.03 1.18 0.01; Al(s) 0.17 -3.64 0.07"}}, "run_times": ["a search for a fragment's poses with the learned potential PET-MAD (69 atoms): 166 s on 16 vCPUs (AMD EPYC).", "a search for a step's saddles with the learned potential PET-MAD (69 atoms): 1,026 s on 16 vCPUs (Intel Xeon).", "rev-vdW-DF2 search for a saddle and its ends in our DFT code, with the learned potential PET-MAD choosing the steps (69 atoms): 459 s on 16 vCPUs (AMD EPYC).", "rev-vdW-DF2 relaxation of a slab in our DFT code (64 atoms): 21 s on 16 vCPUs (AMD EPYC).", "rev-vdW-DF2 single point on a slab in our DFT code, with a search for lower electronic states, 3 runs (64 to 69 atoms): 12 to 354 s each on 16 vCPUs (AMD EPYC, Intel Xeon).", "r²SCAN+rVV10 single point on a slab in our DFT code, with a search for lower electronic states, 2 runs (64 to 69 atoms): 55 to 289 s each on 16 vCPUs (AMD EPYC, Intel Xeon).", "optB88-vdW single point on a slab in our DFT code, with a search for lower electronic states, 2 runs (64 to 69 atoms): 19 to 26 s each on 16 vCPUs (AMD EPYC).", "RPBE single point on a slab in our DFT code, with a search for lower electronic states, 2 runs (64 to 69 atoms): 16 to 69 s each on 16 vCPUs (AMD EPYC).", "searches for saddles and their ends with a learned potential, and not DFT (69 atoms): 7 s on one shared H100.", "rev-vdW-DF2 force constants of an adsorbate by finite differences in our DFT code (69 atoms): 890 s on 16 vCPUs (Intel Xeon)."]}